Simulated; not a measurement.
{"molecule": "Co2(CO)8", "what": "The cross section and rate for the ionisation of dicobalt octacarbonyl by electrons, with its polarisability, in the gas", "formula": "C8Co2O8", "ligands": {"CO": "carbonyl"}, "about": "Each species is calculated as one molecule in vacuum, in its lowest form found. Molecules are chosen to fill series, and some have never been made.", "method": {"structure": "The lowest form found of the neutral, a singlet, from starts that the learned potential OrbMol-v2 proposed. It was relaxed in ωB97X-D3(BJ), in PySCF.", "cross_section": "The binary-encounter-Bethe (BEB) model of Kim and Rudd (Phys. Rev. A 50, 3954), a formula with no fitted constant, on the binding and kinetic energies of Hartree–Fock orbitals from PySCF 2.15.1. Those are in def2-TZVP. The level with the largest share (96%) of the orbital that ωB97X-D3(BJ)'s ion lacks is moved to ωB97M-V's vertical ionisation energy, as is any that lies above that, and the others keep Hartree–Fock's energies, which are often too deep. The rates depend strongly on those levels, so they're rougher than the peak. It's the total over all the ions that a collision gives, but leaves out excitation followed by autoionisation. Orbitals of like energies are listed together. Atoms beyond Ne have that basis uncontracted, and SBKJC core potentials, after Huo and Kim (Chem. Phys. Lett. 319, 576). Ionisation from those cores is left out.", "on_G₀W₀'s_levels": "The same sum, on ωB97X-D3(BJ)'s orbitals in that basis, with their binding energies from PySCF's G₀W₀ (density-fitted, by analytic continuation), and with no level moved. Each estimates a band of the photoelectron spectrum, without spin–orbit coupling, though beyond about 20 eV a real band often breaks up into satellites. Levels that DFT puts deeper than 40 eV only keep DFT's energies, and are marked so. A level's make-up is Löwdin's, in the free atoms' orbitals.", "dipole_and_polarisability": "ωB97M-V without its VV10 term, in PySCF, with all electrons in x2c-TZVPPall and diffuse functions. The polarisability is the electronic part alone, from the dipole in small static fields."}, "checks_against_measurements": ["On 1 measured peak cross section of a transition metal's compound, BEB on Hartree–Fock's levels is off by 0.30 Å² (2.0%), but that is too few to judge. BEB on G₀W₀'s levels is off by 9.7%.", "The rates, and the cross sections away from the peak, aren't checked.", "On 23 measured first photoelectron bands of transition metals' compounds (mostly closed shells), G₀W₀ is off by a mean of 0.25 eV (2.6%) and at most 0.7 eV, which passes the limit of 5% that was set beforehand. Their deeper levels aren't checked.", "On 16 measured polarisabilities (of hydrides, halides, three metallocenes and OsO4), ωB97M-V is off by a mean of 0.31 Å³ (3.6%), which passes the limit of 6% that was set beforehand, as do its trends. It had no case like this one, so this counts as unchecked."], "doubts": ["Some of these results are doubtful; see the notes after them."], "vertical_ionisation_energy_eV": {"ωB97M-V": 7.61, "PBE0-D3(BJ)": 7.81, "r²SCAN-D4": 8.19, "B2GP-PLYP-D3(BJ)": 9.72}, "Hartree–Fock_orbitals_[binding_eV,kinetic_eV,electrons]": [[7.1, 59.8, 2, "moved to the ionisation energy"], [10.6, 154.9, 4, "moved to the ionisation energy"], [11.7, 173.5, 2], [12.8, 169.2, 2], [13.3, 162.9, 4], [14.2, 177.2, 4], [17.1, 61.5, 10], [17.4, 55.9, 8], [17.7, 60.4, 6], [18.1, 74.4, 4], [18.2, 61.8, 4], [18.3, 52.7, 12], [19.8, 55.0, 4], [22.2, 70.7, 12], [22.9, 60.5, 2], [23.5, 51.1, 2], [41.4, 77.6, 16], [80.8, 114.8, 12], [123.9, 60.5, 4], [310.0, 436.2, 16], [562.3, 794.4, 16]], "BEB_cross_section_Å²": {"8 eV": 0.115, "10 eV": 0.75, "12 eV": 1.35, "15 eV": 2.31, "20 eV": 4.99, "30 eV": 12.7, "50 eV": 21.0, "70 eV": 24.3, "100 eV": 25.7, "200 eV": 23.3, "500 eV": 15.3, "1000 eV": 9.79}, "its_peak": {"eV": 106, "Å²": 25.8}, "BEB_rate_coefficient_for_Maxwellian_electrons_m³_per_s": {"kT = 2 eV": {"value": 7.7e-16, "with_the_methods'_highest_and_lowest_ionisation_energies": [2.3e-16, 7.7e-16]}, "kT = 3 eV": {"value": 4.2e-15, "with_the_methods'_highest_and_lowest_ionisation_energies": [2e-15, 4.2e-15]}, "kT = 5 eV": {"value": 2.3e-14, "with_the_methods'_highest_and_lowest_ionisation_energies": [1.6e-14, 2.3e-14]}, "kT = 10 eV": {"value": 1.3e-13, "with_the_methods'_highest_and_lowest_ionisation_energies": [1.1e-13, 1.3e-13]}}, "on_G₀W₀'s_levels": {"G₀W₀_levels_[binding_eV,kinetic_eV,electrons,make-up]": [[7.8, 155.2, 4, "62% Co 3d"], [8.2, 100.1, 2, "35% Co 3d, 26% C 2p"], [8.6, 170.3, 2, "78% Co 3d"], [9.5, 162.8, 6, "75% Co 3d"], [9.8, 174.8, 2, "81% Co 3d"], [10.0, 166.9, 2, "77% Co 3d, 20% O 2p"], [14.8, 63.6, 4, "39% O 2p, 26% C 2s"], [15.0, 73.9, 4, "32% O 2p, 22% C 2s"], [15.1, 77.5, 2, "26% C 2s, 23% Co 3d"], [15.2, 79.5, 2, "27% Co 3d, 26% O 2p"], [15.4, 60.7, 2, "61% O 2p, 23% C 2p"], [15.8, 58.2, 14, "66% O 2p, 27% C 2p"], [16.4, 53.4, 16, "57% O 2p, 35% C 2p"], [17.1, 60.5, 4, "55% O 2p"], [19.0, 71.5, 12, "51% O 2p, 21% C 2s"], [19.5, 56.5, 2, "31% C 2s, 26% O 2p"], [20.0, 47.2, 2, "31% C 2s, 24% C 2p"], [35.0, 78.7, 16, "57% O 2s"], [69.5, 114.5, 12, "99% Co 3p", "DFT's"], [107.6, 60.3, 4, "95% Co 3s", "DFT's"], [283.5, 435.4, 16, "99% C 1s", "DFT's"], [525.6, 793.7, 16, "100% O 1s", "DFT's"]], "BEB_cross_section_Å²": {"8 eV": 0.0245, "10 eV": 0.612, "12 eV": 1.6, "15 eV": 2.94, "20 eV": 7.79, "30 eV": 17.2, "50 eV": 26.6, "70 eV": 30.2, "100 eV": 31.4, "200 eV": 28.0, "500 eV": 18.3, "1000 eV": 11.6}, "its_peak": {"eV": 101, "Å²": 31.4}, "BEB_rate_coefficient_for_Maxwellian_electrons_m³_per_s": {"kT = 2 eV": 8.2e-16, "kT = 3 eV": 5.3e-15, "kT = 5 eV": 3.2e-14, "kT = 10 eV": 1.7e-13}, "agreement": "Its first level, at 7.81 eV, is 3% above ωB97M-V's vertical ionisation energy. Its peak is 22% above that on Hartree–Fock's levels, and its rate at kT = 3 eV is 24% above theirs."}, "in_ωB97M-V": {"dipole_moment_D": 0.01, "mean_polarisability_Å³": 26.2}, "atoms_in_ωB97X-D3(BJ)_Å": "Co 0.000 0.000 0.000; C -1.213 0.146 1.302; O -2.021 0.173 2.111; C -1.159 -0.081 -1.389; O -1.880 -0.177 -2.264; C 0.650 -1.624 0.467; O 1.033 -2.664 0.725; C 1.423 0.555 -0.924; O 2.326 0.846 -1.562; Co 0.647 2.153 1.157; C -0.500 2.691 -0.101; O -1.224 3.109 -0.880; C -0.239 2.837 2.580; O -0.765 3.305 3.474; C 2.051 3.176 0.648; O 2.925 3.848 0.362; C 1.579 0.914 2.043; O 2.206 0.179 2.655", "notes_on_the_results": {"doubts": ["The double hybrid lies 1.53 eV outside the other functionals' range for the vertical ionisation energy. Either side may be wrong, as where one determinant describes a species badly.", "In the reference determinant of B2GP-PLYP-D3(BJ), Co2(CO)8⁺ at the neutral's structure is a mixture of spins (⟨S²⟩ is 1.26, against 0.75 for a pure doublet), which makes B2GP-PLYP-D3(BJ) less sure."]}, "run_times": ["ωB97X-D3(BJ) relaxations of a neutral species, with its vibrations, and its single points in four functionals and with spin–orbit coupling, and its ions at that structure, its Hartree–Fock orbitals and its dipole in small fields, in PySCF (18 atoms): 3,371 s on 16 vCPUs (AMD EPYC).", "ωB97X-D3(BJ) single points of a neutral and its cation, with the neutral's Hartree–Fock orbitals and G0W0 levels, in PySCF (18 atoms): 2,206 s on 32 vCPUs (AMD EPYC)."]}